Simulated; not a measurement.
{"formula": "Na2CdSnS4", "space_group": "I-4", "property": "relaxed structure and ground state", "method": {"name": "AM05", "program": "VASP 6.6.1", "in_general": "The crystal is relaxed with density functional theory in VASP, a plane-wave PAW code, using AM05, a GGA functional, with spin. DFT starts from a learned potential's guess (PET-MAD or PET-OMat) where that lies near the starting structure, and from the starting structure too where the guess goes far. A few collinear magnetic orders are tried wherever a moment survives, and the relaxation keeps the starting symmetry unless such an order lowers it. All this is at 0 K, for perfectly ordered crystals, without zero-point energy, spin–orbit coupling, a Hubbard U or long-range dispersion forces. VASP gives the energies, forces and stresses, and our own optimiser moves the atoms and the cell, with the stress corrected for the finite cutoff."}, "structure": {"cell": {"a": 6.414, "c": 10.514}, "sites": [["Na", "2a", 0, 0, 0], ["Na", "2c", 0, 0.5, 0.25], ["Cd", "2b", 0, 0, 0.5], ["Sn", "2d", 0, 0.5, 0.75], ["S", "8g", 0.2078, 0.263, 0.6262]], "relaxed_in": "AM05", "starting_structure": "a calculated one from the Materials Project", "before_relaxation": {"space_group": "C2", "cell": {"a": 9.004, "b": 10.498, "c": 6.467, "beta": 133.8}, "sites": [["Na", "2a", 0, 0, 0], ["Na", "2b", 0, 0.2537, 0.5], ["Cd", "2a", 0, 0.4873, 0], ["Sn", "2b", 0, 0.7374, 0.5], ["S", "4c", 0.2115, 0.6117, 0.4719], ["S", "4c", 0.2296, 0.8597, 0.9403]]}}, "values": {"volume_Å3_per_atom": 27.04, "density_g_per_cm3": 3.11, "band_gap_eV": 2.02, "least_direct_gap_eV": 2.02, "magnetic_order": "none"}, "notes_on_the_results": {"notes": ["Relaxed Na₂CdSnS₄: space group I-4, 8 atoms in the primitive cell, 27.04 Å³ per atom, 3.11 g/cm³", "The crystal began in space group C2 with 8 atoms in the primitive cell, and ended within 0.03 Å of this higher symmetry.", "Neighbours: Na1 has 4 S at 2.75 Å [NaS₄ tetrahedron, angles 103 to 122°]. Na2 has 4 S at 2.84 Å [NaS₄ tetrahedron, angles 102 to 125°]. Cd has 4 S at 2.53 Å [CdS₄ tetrahedron, angles 106 to 117°]. Sn has 4 S at 2.40 Å [SnS₄ tetrahedron, angles 107 to 114°]. S has 1 Sn at 2.40 Å, 1 Cd at 2.53 Å and 2 Na at 2.75 and 2.84 Å.", "Elemental S couldn't be calculated in AM05, so there is no formation energy.", "Magnetism: no moments survive from a start with parallel spins.", "Band gap (AM05): 2.02 eV, direct, at Γ."]}, "run_times": {"this_calculation": ["VASP, AM05 single point (8 atoms, 3×3×3 k-mesh, spin-polarised, light settings): 26 s on 16 vCPUs (Intel Xeon).", "The learned potential PET-OMat, finite-difference Hessian to precondition DFT's relaxation, 3 runs (8 atoms): 9 to 10 s each on 4 vCPUs (AMD EPYC), summing to 29 s.", "VASP, AM05 relaxation, 3 runs (8 atoms): from 58 s (3×3×3 k-mesh, 4 steps) to 2.5 min (5×5×5 k-mesh, 3 steps) on 16 vCPUs, summing to 4.6 min.", "VASP, AM05 single point with band energies (8 atoms, 48 k-points, bands at 114 k-points): 2.0 min on 16 vCPUs (AMD EPYC).", "Together these used 1.9 vCPU-hours."]}}